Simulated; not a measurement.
{"material": "amorphous ZnSnO₃", "defect": "holes trapped by the film itself, singly and as a closed-shell pair", "method": "These results are calculated by density functional theory, in the hybrid HSE06 unless a key names another functional. The film is modelled by 6 periodic cells, with no surface, which were chosen from 8 for a low energy and a wide gap. First the learned potential PET-MAD-S 1.6 quenched them from the melt at about 60 K/ps, with springs to keep hot anions from pairing. r²SCAN then aged each by keeping whichever of over 100 local disturbances lowered it, and r²SCAN+rVV10 relaxed it to zero stress. Plain r²SCAN then relaxed its atoms once more. Each site is one cell, with the deepest trap that was found in it at each charge. A pair can lie elsewhere than a single carrier, or switch several bonds, so U needn't be one trap's. Our plane-wave PAW DFT code relaxed each charge at fixed volume and spin, first in r²SCAN (500 eV) from distorted starts and from the neighbouring charges' structures, and then in HSE06 (450 eV) from the best of those, at the k-point (¼, ¼, ¼), with Γ too for the band edges. Spin–orbit coupling and zero-point motion are left out. Charged cells have Kumagai and Oba's correction, and vertical levels that of Gake et al., both in our own code, with the film's dielectric constants from perturbation theory in r²SCAN, at Γ in one to three of its cells. A carrier that is trapped away from the defect gets a point charge of its own, even in a neutral cell. Where such a neutral has one pair and no spin, the defect's point charge is shifted by the dipole of the ions' moves. With a distant carrier the correction is rough, and can be off by more than the error stated below.", "known_error": "In our tests, mostly on vacancies, H and main-group guests in oxides and nitrides, a site's thermodynamic level in HSE06 moved by 0.05 eV in VASP at the same structures (root mean square), by 0.2 in a cell four times as large, and by 0.2 with 60% more starts, which moved a mean of six sites by 0.1. Most hardly moved, and a few by 1 eV or more. Those starts moved HSE06's vertical levels by 0.4 eV, and formation energies in both HSE06 and r²SCAN by 0.2, apart from two sites in Si₃N₄. Where we compared them, HSE06's gaps of such cells lay from about 1.5 eV under measured ones (SiO₂ and AlN) to about 1 over (Nb₂O₅), so whether a level near an edge is in a real film's gap isn't settled.", "check_against_measurements": "In HSE06, eleven vertical levels in amorphous oxides were 0.9 eV from measured absorption, photoemission and detrapping energies (root mean square), which misses our bar of 0.6, though an absorption also has the attraction that these leave out. The error in a change was 1.2 eV, against 2.1 for predicting none. HSE06's thermodynamic levels in two silicate glasses failed against redox potentials in melts: under 80% of pairs were in order, and changes were worse than predicting none. A melt compensates each charge and these cells don't, and the errors follow the defect's charge, by about 1 eV for each unit.", "definitions": "A level is the Fermi level at which two relaxed charges are equal in energy, whatever barrier lies between them. A vertical level keeps the atoms of its first charge, and has no attraction between electron and hole. Each method's edges are its own highest filled and lowest empty levels of the same cell with nothing added. They can be tail states, and they and the film's own traps can lie on the miscoordinated atoms that a fast quench leaves. U is the level at which a charge gains an electron less that at which it loses one. A carrier counts as spread if under about half of it lies in a sphere of 15 atoms' volume. So small a cell can't hold a shallow, hydrogen-like state. A state with no unpaired electron is spin-restricted. Some vertical levels' final states were also tried with two unpaired electrons, of parallel or opposed spins, and the lowest that is on or beside the defect counts. Each method has its own state of each charge, which is the lowest that it found before any correction, except that one with a spread carrier has to be 0.7 eV lower to count. Charges that weren't tried can be lower, as the film itself can trap further carriers. A bond is any contact within 0.45 Å of the covalent radii's sum that no third atom bridges at over 80°. But two cations, or two anions, that have two N or O neighbours in common count as bonded only if they share a filled orbital near the gap.", "charges_tried": ["+2", "+1", "0"], "sites": 6, "levels": [{"charges": "+2/+1", "above_valence_edge_in_hse06_ev": {"mean": 1.11, "standard_deviation": 0.49, "sites": 6}, "below_conduction_edge_in_hse06_ev": {"mean": 1.39, "standard_deviation": 0.54, "sites": 6}, "above_valence_edge_by_site_in_hse06_ev": [1.37, 1.43, 1.77, 0.56, 0.98, 0.57], "above_valence_edge_in_r2scan_ev": {"mean": -0.08, "standard_deviation": 0.46, "sites": 6}}, {"charges": "+1/0", "above_valence_edge_in_hse06_ev": {"mean": 0.72, "standard_deviation": 0.16, "sites": 6}, "below_conduction_edge_in_hse06_ev": {"mean": 1.78, "standard_deviation": 0.2, "sites": 6}, "above_valence_edge_by_site_in_hse06_ev": [0.76, 1.01, 0.66, 0.6, 0.69, 0.58], "above_valence_edge_in_r2scan_ev": {"mean": -0.02, "standard_deviation": 0.12, "sites": 6}}, {"charges": "+2/0", "above_valence_edge_in_hse06_ev": {"mean": 0.92, "standard_deviation": 0.3, "sites": 6}, "below_conduction_edge_in_hse06_ev": {"mean": 1.59, "standard_deviation": 0.34, "sites": 6}, "above_valence_edge_by_site_in_hse06_ev": [1.07, 1.22, 1.21, 0.58, 0.84, 0.58], "above_valence_edge_in_r2scan_ev": {"mean": -0.05, "standard_deviation": 0.25, "sites": 6}}], "vertical_levels": [{"from_charge": "+1", "to_charge": "+2", "above_valence_edge_in_hse06_ev": {"mean": -0.44, "sites": 1}, "below_conduction_edge_in_hse06_ev": {"mean": 2.96, "sites": 1}, "above_valence_edge_by_site_in_hse06_ev": [null, -0.44, null, null, null, null], "notes_on_hse06": ["At 5 of the 6 sites there is no value, as a carrier lay away from the defect, the orbital nearest the gap wasn't the defect's, the changed state wasn't found on it, or a calculation failed. Any mean leaves such sites out.", "At 1 of the 6 sites it lies within the valence band."]}, {"from_charge": "+1", "to_charge": "0", "above_valence_edge_in_hse06_ev": {"mean": 2.29, "standard_deviation": 0.14, "sites": 6}, "below_conduction_edge_in_hse06_ev": {"mean": 0.21, "standard_deviation": 0.2, "sites": 6}, "above_valence_edge_by_site_in_hse06_ev": [2.33, 2.51, 2.3, 2.2, 2.29, 2.1]}], "u_by_charge_in_hse06_ev": {"+1": {"mean": -0.4, "standard_deviation": 0.43, "sites": 6}}, "states_in_hse06": [{"charge": "+2", "sites_by_where_its_carriers_lie": {"bound": 6}, "sites_where_it_is_the_lowest_of_the_charges_tried_somewhere_in_the_gap": 6, "sites_by_unpaired_electrons": {"0": 6}, "sites_with_a_new_bond_between_anions": {"O–O": 6}}, {"charge": "+1", "sites_by_where_its_carriers_lie": {"bound": 6}, "sites_where_it_is_the_lowest_of_the_charges_tried_somewhere_in_the_gap": 2, "sites_by_unpaired_electrons": {"1": 6}, "sites_by_element_with_most_spin": {"O": 6}}, {"charge": "0", "sites_where_it_is_the_lowest_of_the_charges_tried_somewhere_in_the_gap": 6, "sites_by_unpaired_electrons": {"0": 6}}], "film": {"cells": 6, "atoms_in_a_cell": {"O": 63, "Sn": 21, "Zn": 21}, "atoms_of_all_its_cells_by_number_of_bonds_in_r2scan": {"O": {"2": 3, "3": 251, "4": 124}, "Sn": {"4": 1, "5": 35, "6": 90}, "Zn": {"3": 5, "4": 87, "5": 31, "6": 3}}, "density_in_r2scan_rvv10_g_per_cm3": 6.31, "static_dielectric_constant_in_r2scan": 15.21, "electronic_dielectric_constant_in_r2scan": 4.31, "gap_in_hse06_ev": 2.5, "gap_in_r2scan_ev": 1.29}, "run_times": ["a batch of r²SCAN relaxations in our DFT code, 61 runs (105 atoms): 14 to 665 s each on 16 vCPUs (AMD EPYC).", "a batch of r²SCAN single points in our DFT code, 6 runs (105 atoms): 11 to 14 s each on 16 vCPUs (AMD EPYC).", "a batch of HSE06 relaxations in our DFT code, 38 runs (105 atoms): 92 to 5,193 s each on 16 vCPUs (AMD EPYC, Intel Xeon).", "a batch of HSE06 single points in our DFT code, 12 runs (105 atoms): 33 to 214 s each on 16 vCPUs (AMD EPYC).", "a further HSE06 single point in our DFT code, 2 runs (105 atoms): 634 to 654 s each on 8 vCPUs (Intel Xeon)."]}